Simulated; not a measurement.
{"formula": "Cs2HgSn3Se8", "space_group": "P2_12_12_1", "property": "relaxed structure and ground state", "method": {"name": "PBEsol", "program": "dft", "in_general": "The crystal is relaxed with density functional theory in a plane-wave PAW code, using PBEsol, a GGA functional, with spin. DFT starts from a learned potential's guess (PET-MAD or PET-OMat) where that lies near the starting structure, and from the starting structure too where the guess goes far. A few collinear magnetic orders are tried wherever a moment survives, and the relaxation keeps the starting symmetry unless such an order lowers it. All this is at 0 K, for perfectly ordered crystals, without zero-point energy, spin–orbit coupling, a Hubbard U or long-range dispersion forces."}, "structure": {"cell": {"a": 7.931, "b": 12.562, "c": 18.465}, "sites": [["Cs", "4a", 0.2351, 0.1894, 0.16], ["Cs", "4a", 0.2477, 0.1192, 0.5482], ["Hg", "4a", 0.017, 0.997, 0.3465], ["Sn", "4a", 0.0092, 0.4799, 0.6531], ["Sn", "4a", 0.2316, 0.4222, 0.9834], ["Sn", "4a", 0.2394, 0.4409, 0.3234], ["Se", "4a", 0.0077, 0.1205, 0.95], ["Se", "4a", 0.0157, 0.1111, 0.7385], ["Se", "4a", 0.0308, 0.8732, 0.2284], ["Se", "4a", 0.0386, 0.8643, 0.4585], ["Se", "4a", 0.2338, 0.6349, 0.1617], ["Se", "4a", 0.2334, 0.6238, 0.956], ["Se", "4a", 0.2397, 0.857, 0.852], ["Se", "4a", 0.2448, 0.6422, 0.3514]], "relaxed_in": "PBEsol", "starting_structure": "a measured one from the Crystallography Open Database", "before_relaxation": {"space_group": "P2_12_12_1", "cell": {"a": 7.92, "b": 12.666, "c": 18.538}, "sites": [["Cs", "4a", 0.2402, 0.1832, 0.1584], ["Cs", "4a", 0.2488, 0.1242, 0.5498], ["Hg", "4a", 0.0189, 0.9973, 0.3472], ["Sn", "4a", 0.01, 0.4798, 0.6531], ["Sn", "4a", 0.2326, 0.4255, 0.9847], ["Sn", "4a", 0.2382, 0.4464, 0.3223], ["Se", "4a", 0.0059, 0.1164, 0.9496], ["Se", "4a", 0.0127, 0.1059, 0.7381], ["Se", "4a", 0.027, 0.8781, 0.2291], ["Se", "4a", 0.0354, 0.8682, 0.4592], ["Se", "4a", 0.2345, 0.6315, 0.1593], ["Se", "4a", 0.2362, 0.6218, 0.9526], ["Se", "4a", 0.2376, 0.8602, 0.8518], ["Se", "4a", 0.2431, 0.6429, 0.3557]]}}, "values": {"volume_Å3_per_atom": 32.85, "density_g_per_cm3": 5.25, "formation_energy_eV_per_atom": -0.584, "band_gap_eV": 0.94, "least_direct_gap_eV": 0.94, "magnetic_order": "none"}, "measured": ["Measured at an unlisted temperature: a = 7.920 Å, b = 12.666 Å and c = 18.538 Å (Morris et al., Chemistry of Materials, 2013; COD 4001815). The relaxed volume is 1.1% smaller. In the measured cell, the relaxed fractional coordinates put every atom within 0.10 Å of its measured place."], "notes_on_the_results": {"notes": ["Relaxed Cs₂HgSn₃Se₈: space group P2_12_12_1, 56 atoms in the primitive cell, 32.85 Å³ per atom, 5.25 g/cm³", "Neighbours: Cs1 has 11 Se at 3.60 to 4.50 Å, 1 Hg at 4.35 Å, 2 Sn at 4.37 and 4.38 Å and 1 Cs at 4.39 Å [1 more Se at 5.01 Å]. Cs2 has 9 Se at 3.64 to 4.12 Å. Hg has 4 Se (1 at 2.64, 2 at 2.66 and 1 at 2.68 Å) [HgSe₄ tetrahedron, angles 96 to 120°]. Sn1, Sn2 and Sn3 have 4 Se at 2.49 to 2.60 Å [SnSe₄ tetrahedron, angles 97 to 119°]. Se1 and Se6 have 2 Sn at 2.57 to 2.60 Å (83 to 100° apart) and 3 Cs at 3.65 to 4.36 Å. Se2 has 2 Sn at 2.56 and 2.60 Å (97° apart) and 3 Cs (1 at 3.84, 1 at 3.97 and 1 at 4.50 Å). Se3 has 1 Sn at 2.49 Å, 1 Hg at 2.68 Å (Sn–Se–Hg 95°) and 3 Cs (1 at 3.74, 1 at 3.76 and 1 at 4.47 Å). Se4 has 1 Sn at 2.50 Å, 1 Hg at 2.66 Å (Sn–Se–Hg 96°) and 3 Cs (1 at 3.78, 1 at 3.97 and 1 at 4.19 Å). Se5 has 1 Sn at 2.50 Å, 1 Hg at 2.64 Å (Sn–Se–Hg 103°) and 1 Cs at 3.74 Å. Se7 has 1 Sn at 2.51 Å, 1 Hg at 2.66 Å (Sn–Se–Hg 98°) and 2 Cs at 3.60 and 3.64 Å. Se8 has 2 Sn at 2.57 and 2.58 Å (83° apart) and 2 Cs at 3.86 and 4.17 Å. The shortest Sn–Sn distance is 3.43 Å and Hg–Sn 3.80 Å.", "Formation energy: −0.584 eV per atom, from bcc Cs (space group Im-3m), solid Hg (space group R-3m), white Sn (space group I4_1/amd; PBEsol puts this form 26 meV per atom lower than grey Sn) and trigonal Se (space group P3_121).", "Magnetism: no moments survive from a start with parallel spins.", "Band gap (PBEsol): 0.94 eV, direct, at Γ."]}, "run_times": {"this_calculation": ["The learned potential PET-MAD, first guess at the structure, which DFT may not use (56 atoms): 12 s on 4 vCPUs (AMD EPYC).", "PBEsol single point, 3 runs (56 atoms): from 42 s (6 k-points, spin-polarised) to 2.5 min (32 k-points) on 16 vCPUs, summing to 4.8 min.", "PBEsol relaxation, 2 runs (56 atoms): 78 s (6 k-points, 8 steps) and 2.0 min (12 k-points, 5 steps) on 16 vCPUs (AMD EPYC).", "PBEsol single point with band energies, 2 runs (56 atoms, 12 k-points): 93 s (bands at 9 k-points) and 3.5 min (bands at 39 k-points) on 16 vCPUs (Intel Xeon).", "Together these used 3.5 vCPU-hours."]}}